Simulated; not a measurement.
{"series": "Oxygen vacancies in amorphous In–Zn oxides", "what_changes": "Zn's share of the cations, and the rate of cooling where the members' names differ in it", "about": "These values are gathered from the members' own records, and the series may have further members that aren't given here. A pair of members is compared in the methods that have both. The methods disagree on it if two put it in opposite orders, each by more than any stated margin, and it's otherwise too close to tell if one is within that margin. Signs are counted likewise. A percentage is null where the mean size is within the margin. Agreement between methods doesn't show that they're right.", "quantities": [{"quantity": "the share of sites that aren't at charge +2 with the Fermi level at the conduction edge, before any hop, in %", "methods_and_checks": ["Plane-wave PAW DFT, in periodic amorphous cells of about 72 metal atoms that a learned potential quenched and r²SCAN relaxed. r²SCAN found the structures, and the hybrids are single points there. DD-PBE0 has 1/ε∞ of exact exchange, and HISS is a double range-separated hybrid. \"HSE06, relaxed\" is no single point, but has each structure converged again in HSE06. At each charge DFT relaxed starting structures about the site, and for a full shell that stayed there a learned potential proposed more. The lowest form at the site was taken, which needn't be the lowest in the cell. Where hops were searched, it then settled, step by step, into any lower minimum that it reaches with its electrons kept, either over less than 0.2 eV or, if that minimum is no hop away, by a way no higher than its lowest hop. Values are for the settled form unless they say otherwise. A vacancy lies at that O site of the perfect film which is left over when all O are matched to those by the least movement, so it can move while trapped electrons stay on some of the same metals. An ionised one often settles at another site, and its main level then includes that move. Annealing, which wasn't done, would let an ionised one find lower sites and the glass close up further about it, and so raise its levels. A formation energy has the Fermi level at the conduction edge, counts O from ½O₂ and H from ½H₂ at rest, and has Kumagai and Oba's correction for a charge's images. A level (q/q′) is the Fermi level at which those charges tie. Levels are counted from the same method's conduction edge in the perfect cell, with its atoms at rest, so a negative one is in the gap and a positive one in the band. A site that traps nothing in r²SCAN counts as a donor in the hybrids too, in which no search was made. From each method's conduction edge, 29 levels lay on average 0.57 eV higher in r²SCAN than in the RPA with G₀W₀'s edge, and 0.40 higher in HSE06 (19 and 14% of G₀W₀'s gap). DD-PBE0's and HISS's differed from the RPA's by 2 and 5% of it (root mean squares), though their gaps are 17% wider. In a larger sample r²SCAN's offset from the RPA was about 60% greater in Ga₂O₃ than in In-rich films, and HSE06's 35% (from seven and eight levels), so both probably understate a fall in levels with Ga. Shallow forms may ionise in a larger cell, and are commonest in films with little Ga. We found no measured thermodynamic level or formation energy of this defect in an amorphous film, so those and their trends with composition are unchecked. In crystalline ZnO, each method makes the vacancy deep, with no stable +1 charge, as is observed. Its filled level's depth there was 32% (1.0 eV) less than its absorption peak's energy in HSE06, which misses our bar of 0.8 eV, and 9 to 11% less in DD-PBE0 and HISS. With no bar set, 53 neutral vacancies' filled levels in amorphous InGaZnO₄ were compared with the mean optical depths of states in two sorts of transistor, which were put down to vacancies only by comparison with DFT. On average HSE06's were 17 and 31% too shallow, DD-PBE0's 36 and 13% too deep, and HISS's within 15%. HSE06's gap of amorphous InGaZnO₄ is 21% under measured ones, and DD-PBE0's and HISS's are 8 to 9% over."], "members": [{"member": "In:Ga:Zn = 1:0:0, cooled at 30 K/ps", "note": "Of 28 sites.", "r²SCAN": 0.0, "HSE06": 0.0, "DD-PBE0": 18.0, "HISS": 18.0}, {"member": "In:Ga:Zn = 5:0:1, cooled at 30 K/ps", "note": "Of 28 sites.", "r²SCAN": 4.0, "HSE06": 4.0, "DD-PBE0": 14.0, "HISS": 25.0}, {"member": "In:Ga:Zn = 2:0:1, cooled at 30 K/ps", "note": "Of 32 sites.", "r²SCAN": 0.0, "HSE06": 0.0, "DD-PBE0": 22.0, "HISS": 22.0}, {"member": "In:Ga:Zn = 1:0:1, cooled at 10 K/ps", "note": "Of 28 sites.", "r²SCAN": 7.0, "HSE06": 21.0, "DD-PBE0": 39.0, "HISS": 39.0}, {"member": "In:Ga:Zn = 1:0:2, cooled at 10 K/ps", "note": "Of 28 sites.", "r²SCAN": 4.0, "HSE06": 14.0, "DD-PBE0": 54.0, "HISS": 50.0}, {"member": "In:Ga:Zn = 1:0:3, cooled at 30 K/ps", "note": "Of 28 sites.", "r²SCAN": 0.0, "HSE06": 18.0, "DD-PBE0": 54.0, "HISS": 46.0}, {"member": "In:Ga:Zn = 1:0:5, cooled at 30 K/ps", "note": "Of 24 sites.", "r²SCAN": 0.0, "HSE06": 12.0, "DD-PBE0": 46.0, "HISS": 46.0}], "agreement": {"margin": 14.0, "all methods": {"on_each_member's_sign": {"agree": 0, "disagree": 0, "too_close_to_tell": 7}, "on_each_pair's_order": {"agree": 0, "disagree": 0, "too_close_to_tell": 21}}, "HSE06 against r²SCAN": {"on_each_member's_sign": {"agree": 0, "disagree": 0, "too_close_to_tell": 7}, "on_each_pair's_order": {"agree": 0, "disagree": 0, "too_close_to_tell": 21}, "mean_difference": 7.71, "mean_absolute_difference_as_percent_of_the_mean_size": null, "mean_absolute_difference_in_changes_between_members_as_percent_of_their_mean_size": null}, "DD-PBE0 against r²SCAN": {"on_each_member's_sign": {"agree": 0, "disagree": 0, "too_close_to_tell": 7}, "on_each_pair's_order": {"agree": 0, "disagree": 0, "too_close_to_tell": 21}, "mean_difference": 33.1, "mean_absolute_difference_as_percent_of_the_mean_size": null, "mean_absolute_difference_in_changes_between_members_as_percent_of_their_mean_size": null}, "HISS against r²SCAN": {"on_each_member's_sign": {"agree": 0, "disagree": 0, "too_close_to_tell": 7}, "on_each_pair's_order": {"agree": 0, "disagree": 0, "too_close_to_tell": 21}, "mean_difference": 33.0, "mean_absolute_difference_as_percent_of_the_mean_size": null, "mean_absolute_difference_in_changes_between_members_as_percent_of_their_mean_size": null}}}, {"quantity": "the mean over sites of the level (+2/0) from the conduction edge, in eV", "methods_and_checks": ["Plane-wave PAW DFT, in periodic amorphous cells of about 72 metal atoms that a learned potential quenched and r²SCAN relaxed. r²SCAN found the structures, and the hybrids are single points there. DD-PBE0 has 1/ε∞ of exact exchange, and HISS is a double range-separated hybrid. \"HSE06, relaxed\" is no single point, but has each structure converged again in HSE06. At each charge DFT relaxed starting structures about the site, and for a full shell that stayed there a learned potential proposed more. The lowest form at the site was taken, which needn't be the lowest in the cell. Where hops were searched, it then settled, step by step, into any lower minimum that it reaches with its electrons kept, either over less than 0.2 eV or, if that minimum is no hop away, by a way no higher than its lowest hop. Values are for the settled form unless they say otherwise. A vacancy lies at that O site of the perfect film which is left over when all O are matched to those by the least movement, so it can move while trapped electrons stay on some of the same metals. An ionised one often settles at another site, and its main level then includes that move. Annealing, which wasn't done, would let an ionised one find lower sites and the glass close up further about it, and so raise its levels. A formation energy has the Fermi level at the conduction edge, counts O from ½O₂ and H from ½H₂ at rest, and has Kumagai and Oba's correction for a charge's images. A level (q/q′) is the Fermi level at which those charges tie. Levels are counted from the same method's conduction edge in the perfect cell, with its atoms at rest, so a negative one is in the gap and a positive one in the band. A site that has no such form, as one that traps nothing, has no value. Two sites of a cell that give the same values, as where they lead to one form, count once. The methods share their sites, so they can agree on a difference that is only the sites' scatter, and the margin is only about one standard error of a difference. From each method's conduction edge, 29 levels lay on average 0.57 eV higher in r²SCAN than in the RPA with G₀W₀'s edge, and 0.40 higher in HSE06 (19 and 14% of G₀W₀'s gap). DD-PBE0's and HISS's differed from the RPA's by 2 and 5% of it (root mean squares), though their gaps are 17% wider. In a larger sample r²SCAN's offset from the RPA was about 60% greater in Ga₂O₃ than in In-rich films, and HSE06's 35% (from seven and eight levels), so both probably understate a fall in levels with Ga. Shallow forms may ionise in a larger cell, and are commonest in films with little Ga. We found no measured thermodynamic level or formation energy of this defect in an amorphous film, so those and their trends with composition are unchecked. In crystalline ZnO, each method makes the vacancy deep, with no stable +1 charge, as is observed. Its filled level's depth there was 32% (1.0 eV) less than its absorption peak's energy in HSE06, which misses our bar of 0.8 eV, and 9 to 11% less in DD-PBE0 and HISS. With no bar set, 53 neutral vacancies' filled levels in amorphous InGaZnO₄ were compared with the mean optical depths of states in two sorts of transistor, which were put down to vacancies only by comparison with DFT. On average HSE06's were 17 and 31% too shallow, DD-PBE0's 36 and 13% too deep, and HISS's within 15%. HSE06's gap of amorphous InGaZnO₄ is 21% under measured ones, and DD-PBE0's and HISS's are 8 to 9% over."], "members": [{"member": "In:Ga:Zn = 1:0:0, cooled at 30 K/ps", "note": "Over 21 of 28 sites, with a standard error of about 0.07. It leaves out the 7 at which r²SCAN traps nothing, which probably lowers it. At 1 of the film's sites the form at charge 0 lies over 1 eV above another trap that its search found, and such sites raise the mean. At 15 of those 21 sites it rests on a form that is shallow in r²SCAN, with a filled level over the conduction edge or within 0.3 eV of it, and half or more of such forms ionised in a larger cell.", "r²SCAN": 0.69, "HSE06": 0.58, "DD-PBE0": 0.3, "HISS": 0.31}, {"member": "In:Ga:Zn = 5:0:1, cooled at 30 K/ps", "note": "Over 19 of 28 sites, with a standard error of about 0.11. It leaves out the 7 at which r²SCAN traps nothing, which probably lowers it. At 1 of the film's sites the form at charge 0 lies over 1 eV above another trap that its search found, and such sites raise the mean. At 11 of those 19 sites it rests on a form that is shallow in r²SCAN, with a filled level over the conduction edge or within 0.3 eV of it, and half or more of such forms ionised in a larger cell.", "r²SCAN": 0.76, "HSE06": 0.66, "DD-PBE0": 0.38, "HISS": 0.41, "HSE06, relaxed": 0.62}, {"member": "In:Ga:Zn = 2:0:1, cooled at 30 K/ps", "note": "Over 21 of 32 sites, with a standard error of about 0.07. It leaves out the 9 at which r²SCAN traps nothing, which probably lowers it. At 1 of the film's sites the form at charge 0 lies over 1 eV above another trap that its search found, and such sites raise the mean. At 8 of those 21 sites it rests on a form that is shallow in r²SCAN, with a filled level over the conduction edge or within 0.3 eV of it, and half or more of such forms ionised in a larger cell.", "r²SCAN": 0.74, "HSE06": 0.58, "DD-PBE0": 0.29, "HISS": 0.31, "HSE06, relaxed": 0.54}, {"member": "In:Ga:Zn = 1:0:1, cooled at 10 K/ps", "note": "Over 24 of 28 sites, with a standard error of about 0.07. It leaves out the 3 at which r²SCAN traps nothing, and so is probably too deep for the film as a whole. At 6 of those 24 sites it rests on a form that is shallow in r²SCAN, with a filled level over the conduction edge or within 0.3 eV of it, and half or more of such forms ionised in a larger cell.", "r²SCAN": 0.48, "HSE06": 0.3, "DD-PBE0": 0.01, "HISS": 0.01, "HSE06, relaxed": 0.27}, {"member": "In:Ga:Zn = 1:0:2, cooled at 10 K/ps", "note": "Over 23 of 28 sites, with a standard error of about 0.07. It leaves out the 2 at which r²SCAN traps nothing, and so is probably too deep for the film as a whole. At 8 of those 23 sites it rests on a form that is shallow in r²SCAN, with a filled level over the conduction edge or within 0.3 eV of it, and half or more of such forms ionised in a larger cell.", "r²SCAN": 0.52, "HSE06": 0.31, "DD-PBE0": 0.01, "HISS": 0.0, "HSE06, relaxed": 0.28}, {"member": "In:Ga:Zn = 1:0:3, cooled at 30 K/ps", "note": "Over 26 of 28 sites, with a standard error of about 0.06. It leaves out the 1 at which r²SCAN traps nothing, and so is probably too deep for the film as a whole. At 15 of those 26 sites it rests on a form that is shallow in r²SCAN, with a filled level over the conduction edge or within 0.3 eV of it, and half or more of such forms ionised in a larger cell.", "r²SCAN": 0.54, "HSE06": 0.34, "DD-PBE0": 0.03, "HISS": 0.07, "HSE06, relaxed": 0.32}, {"member": "In:Ga:Zn = 1:0:5, cooled at 30 K/ps", "note": "Over 23 of 24 sites, with a standard error of about 0.07. At 10 of those 23 sites it rests on a form that is shallow in r²SCAN, with a filled level over the conduction edge or within 0.3 eV of it, and half or more of such forms ionised in a larger cell.", "r²SCAN": 0.63, "HSE06": 0.42, "DD-PBE0": 0.11, "HISS": 0.15, "HSE06, relaxed": 0.4}], "agreement": {"margin": 0.15, "all methods": {"on_each_member's_sign": {"agree": 3, "disagree": 0, "too_close_to_tell": 4}, "on_each_pair's_order": {"agree": 8, "disagree": 0, "too_close_to_tell": 13}}, "HSE06 against r²SCAN": {"on_each_member's_sign": {"agree": 7, "disagree": 0}, "on_each_pair's_order": {"agree": 8, "disagree": 0, "too_close_to_tell": 13}, "mean_difference": -0.167, "mean_absolute_difference_as_percent_of_the_mean_size": 26.8, "mean_absolute_difference_in_changes_between_members_as_percent_of_their_mean_size": null}, "DD-PBE0 against r²SCAN": {"on_each_member's_sign": {"agree": 3, "disagree": 0, "too_close_to_tell": 4}, "on_each_pair's_order": {"agree": 8, "disagree": 0, "too_close_to_tell": 13}, "mean_difference": -0.461, "mean_absolute_difference_as_percent_of_the_mean_size": 74.1, "mean_absolute_difference_in_changes_between_members_as_percent_of_their_mean_size": null}, "HISS against r²SCAN": {"on_each_member's_sign": {"agree": 3, "disagree": 0, "too_close_to_tell": 4}, "on_each_pair's_order": {"agree": 8, "disagree": 0, "too_close_to_tell": 13}, "mean_difference": -0.443, "mean_absolute_difference_as_percent_of_the_mean_size": 71.1, "mean_absolute_difference_in_changes_between_members_as_percent_of_their_mean_size": null}, "HSE06, relaxed against r²SCAN": {"on_each_member's_sign": {"agree": 6, "disagree": 0}, "on_each_pair's_order": {"agree": 6, "disagree": 0, "too_close_to_tell": 9}, "mean_difference": -0.207, "mean_absolute_difference_as_percent_of_the_mean_size": 33.8, "mean_absolute_difference_in_changes_between_members_as_percent_of_their_mean_size": null}}}, {"quantity": "the mean over sites of the level (+2/0) from the conduction edge once each charge has made the most downhill of its lowest few hops, if any, in eV", "methods_and_checks": ["Plane-wave PAW DFT, in periodic amorphous cells of about 72 metal atoms that a learned potential quenched and r²SCAN relaxed. r²SCAN found the structures, and the hybrids are single points there. DD-PBE0 has 1/ε∞ of exact exchange, and HISS is a double range-separated hybrid. \"HSE06, relaxed\" is no single point, but has each structure converged again in HSE06. At each charge DFT relaxed starting structures about the site, and for a full shell that stayed there a learned potential proposed more. The lowest form at the site was taken, which needn't be the lowest in the cell. Where hops were searched, it then settled, step by step, into any lower minimum that it reaches with its electrons kept, either over less than 0.2 eV or, if that minimum is no hop away, by a way no higher than its lowest hop. Values are for the settled form unless they say otherwise. A vacancy lies at that O site of the perfect film which is left over when all O are matched to those by the least movement, so it can move while trapped electrons stay on some of the same metals. An ionised one often settles at another site, and its main level then includes that move. Annealing, which wasn't done, would let an ionised one find lower sites and the glass close up further about it, and so raise its levels. A formation energy has the Fermi level at the conduction edge, counts O from ½O₂ and H from ½H₂ at rest, and has Kumagai and Oba's correction for a charge's images. A level (q/q′) is the Fermi level at which those charges tie. Levels are counted from the same method's conduction edge in the perfect cell, with its atoms at rest, so a negative one is in the gap and a positive one in the band. A site that has no such form, as one that traps nothing, has no value. Two sites of a cell that give the same values, as where they lead to one form, count once. The methods share their sites, so they can agree on a difference that is only the sites' scatter, and the margin is only about one standard error of a difference. From each method's conduction edge, 29 levels lay on average 0.57 eV higher in r²SCAN than in the RPA with G₀W₀'s edge, and 0.40 higher in HSE06 (19 and 14% of G₀W₀'s gap). DD-PBE0's and HISS's differed from the RPA's by 2 and 5% of it (root mean squares), though their gaps are 17% wider. In a larger sample r²SCAN's offset from the RPA was about 60% greater in Ga₂O₃ than in In-rich films, and HSE06's 35% (from seven and eight levels), so both probably understate a fall in levels with Ga. Shallow forms may ionise in a larger cell, and are commonest in films with little Ga. We found no measured thermodynamic level or formation energy of this defect in an amorphous film, so those and their trends with composition are unchecked. In crystalline ZnO, each method makes the vacancy deep, with no stable +1 charge, as is observed. Its filled level's depth there was 32% (1.0 eV) less than its absorption peak's energy in HSE06, which misses our bar of 0.8 eV, and 9 to 11% less in DD-PBE0 and HISS. With no bar set, 53 neutral vacancies' filled levels in amorphous InGaZnO₄ were compared with the mean optical depths of states in two sorts of transistor, which were put down to vacancies only by comparison with DFT. On average HSE06's were 17 and 31% too shallow, DD-PBE0's 36 and 13% too deep, and HISS's within 15%. HSE06's gap of amorphous InGaZnO₄ is 21% under measured ones, and DD-PBE0's and HISS's are 8 to 9% over."], "members": [{"member": "In:Ga:Zn = 1:0:0, cooled at 30 K/ps", "note": "Over 21 of 28 sites, with a standard error of about 0.05. It leaves out the 7 at which r²SCAN traps nothing, which probably lowers it. At 1 of the film's sites the form at charge 0 lies over 1 eV above another trap that its search found, and such sites raise the mean. At 15 of those 21 sites it rests on a form that is shallow in r²SCAN, with a filled level over the conduction edge or within 0.3 eV of it, and half or more of such forms ionised in a larger cell.", "r²SCAN": 0.91, "HSE06": 0.8, "DD-PBE0": 0.53, "HISS": 0.54}, {"member": "In:Ga:Zn = 5:0:1, cooled at 30 K/ps", "note": "Over 19 of 28 sites, with a standard error of about 0.09. It leaves out the 7 at which r²SCAN traps nothing, which probably lowers it. At 1 of the film's sites the form at charge 0 lies over 1 eV above another trap that its search found, and such sites raise the mean. At 12 of those 19 sites it rests on a form that is shallow in r²SCAN, with a filled level over the conduction edge or within 0.3 eV of it, and half or more of such forms ionised in a larger cell.", "r²SCAN": 0.92, "HSE06": 0.83, "DD-PBE0": 0.55, "HISS": 0.6, "HSE06, relaxed": 0.79}, {"member": "In:Ga:Zn = 2:0:1, cooled at 30 K/ps", "note": "Over 20 of 32 sites, with a standard error of about 0.06. It leaves out the 9 at which r²SCAN traps nothing, which probably lowers it. At 1 of the film's sites the form at charge 0 lies over 1 eV above another trap that its search found, and such sites raise the mean. At 7 of those 20 sites it rests on a form that is shallow in r²SCAN, with a filled level over the conduction edge or within 0.3 eV of it, and half or more of such forms ionised in a larger cell.", "r²SCAN": 0.86, "HSE06": 0.72, "DD-PBE0": 0.43, "HISS": 0.46, "HSE06, relaxed": 0.67}, {"member": "In:Ga:Zn = 1:0:1, cooled at 10 K/ps", "note": "Over 21 of 28 sites, with a standard error of about 0.07. It leaves out the 3 at which r²SCAN traps nothing, and so is probably too deep for the film as a whole. At 5 of those 21 sites it rests on a form that is shallow in r²SCAN, with a filled level over the conduction edge or within 0.3 eV of it, and half or more of such forms ionised in a larger cell.", "r²SCAN": 0.64, "HSE06": 0.47, "DD-PBE0": 0.18, "HISS": 0.19, "HSE06, relaxed": 0.44}, {"member": "In:Ga:Zn = 1:0:2, cooled at 10 K/ps", "note": "Over 26 of 28 sites, with a standard error of about 0.06. It leaves out the 2 at which r²SCAN traps nothing, and so is probably too deep for the film as a whole. At 8 of those 26 sites it rests on a form that is shallow in r²SCAN, with a filled level over the conduction edge or within 0.3 eV of it, and half or more of such forms ionised in a larger cell.", "r²SCAN": 0.69, "HSE06": 0.5, "DD-PBE0": 0.21, "HISS": 0.22}, {"member": "In:Ga:Zn = 1:0:3, cooled at 30 K/ps", "note": "Over 25 of 28 sites, with a standard error of about 0.05. It leaves out the 1 at which r²SCAN traps nothing, and so is probably too deep for the film as a whole. At 15 of those 25 sites it rests on a form that is shallow in r²SCAN, with a filled level over the conduction edge or within 0.3 eV of it, and half or more of such forms ionised in a larger cell.", "r²SCAN": 0.65, "HSE06": 0.46, "DD-PBE0": 0.15, "HISS": 0.21, "HSE06, relaxed": 0.44}, {"member": "In:Ga:Zn = 1:0:5, cooled at 30 K/ps", "note": "Over 22 of 24 sites, with a standard error of about 0.07. At 9 of those 22 sites it rests on a form that is shallow in r²SCAN, with a filled level over the conduction edge or within 0.3 eV of it, and half or more of such forms ionised in a larger cell.", "r²SCAN": 0.72, "HSE06": 0.51, "DD-PBE0": 0.2, "HISS": 0.23, "HSE06, relaxed": 0.49}], "agreement": {"margin": 0.13, "all methods": {"on_each_member's_sign": {"agree": 7, "disagree": 0}, "on_each_pair's_order": {"agree": 12, "disagree": 0, "too_close_to_tell": 9}}, "HSE06 against r²SCAN": {"on_each_member's_sign": {"agree": 7, "disagree": 0}, "on_each_pair's_order": {"agree": 12, "disagree": 0, "too_close_to_tell": 9}, "mean_difference": -0.157, "mean_absolute_difference_as_percent_of_the_mean_size": 20.4, "mean_absolute_difference_in_changes_between_members_as_percent_of_their_mean_size": 37.3}, "DD-PBE0 against r²SCAN": {"on_each_member's_sign": {"agree": 7, "disagree": 0}, "on_each_pair's_order": {"agree": 12, "disagree": 0, "too_close_to_tell": 9}, "mean_difference": -0.449, "mean_absolute_difference_as_percent_of_the_mean_size": 58.3, "mean_absolute_difference_in_changes_between_members_as_percent_of_their_mean_size": 48.4}, "HISS against r²SCAN": {"on_each_member's_sign": {"agree": 7, "disagree": 0}, "on_each_pair's_order": {"agree": 12, "disagree": 0, "too_close_to_tell": 9}, "mean_difference": -0.42, "mean_absolute_difference_as_percent_of_the_mean_size": 54.5, "mean_absolute_difference_in_changes_between_members_as_percent_of_their_mean_size": 49.7}, "HSE06, relaxed against r²SCAN": {"on_each_member's_sign": {"agree": 5, "disagree": 0}, "on_each_pair's_order": {"agree": 6, "disagree": 0, "too_close_to_tell": 4}, "mean_difference": -0.192, "mean_absolute_difference_as_percent_of_the_mean_size": 25.3, "mean_absolute_difference_in_changes_between_members_as_percent_of_their_mean_size": 28.6}}}, {"quantity": "the mean over sites of the level (+2/0) from the conduction edge with both charges at the chosen site, before any settling elsewhere, in eV", "methods_and_checks": ["Plane-wave PAW DFT, in periodic amorphous cells of about 72 metal atoms that a learned potential quenched and r²SCAN relaxed. r²SCAN found the structures, and the hybrids are single points there. DD-PBE0 has 1/ε∞ of exact exchange, and HISS is a double range-separated hybrid. \"HSE06, relaxed\" is no single point, but has each structure converged again in HSE06. At each charge DFT relaxed starting structures about the site, and for a full shell that stayed there a learned potential proposed more. The lowest form at the site was taken, which needn't be the lowest in the cell. Where hops were searched, it then settled, step by step, into any lower minimum that it reaches with its electrons kept, either over less than 0.2 eV or, if that minimum is no hop away, by a way no higher than its lowest hop. Values are for the settled form unless they say otherwise. A vacancy lies at that O site of the perfect film which is left over when all O are matched to those by the least movement, so it can move while trapped electrons stay on some of the same metals. An ionised one often settles at another site, and its main level then includes that move. Annealing, which wasn't done, would let an ionised one find lower sites and the glass close up further about it, and so raise its levels. A formation energy has the Fermi level at the conduction edge, counts O from ½O₂ and H from ½H₂ at rest, and has Kumagai and Oba's correction for a charge's images. A level (q/q′) is the Fermi level at which those charges tie. Levels are counted from the same method's conduction edge in the perfect cell, with its atoms at rest, so a negative one is in the gap and a positive one in the band. A site that has no such form, as one that traps nothing, has no value. Two sites of a cell that give the same values, as where they lead to one form, count once. The methods share their sites, so they can agree on a difference that is only the sites' scatter, and the margin is only about one standard error of a difference. From each method's conduction edge, 29 levels lay on average 0.57 eV higher in r²SCAN than in the RPA with G₀W₀'s edge, and 0.40 higher in HSE06 (19 and 14% of G₀W₀'s gap). DD-PBE0's and HISS's differed from the RPA's by 2 and 5% of it (root mean squares), though their gaps are 17% wider. In a larger sample r²SCAN's offset from the RPA was about 60% greater in Ga₂O₃ than in In-rich films, and HSE06's 35% (from seven and eight levels), so both probably understate a fall in levels with Ga. Shallow forms may ionise in a larger cell, and are commonest in films with little Ga. We found no measured thermodynamic level or formation energy of this defect in an amorphous film, so those and their trends with composition are unchecked. In crystalline ZnO, each method makes the vacancy deep, with no stable +1 charge, as is observed. Its filled level's depth there was 32% (1.0 eV) less than its absorption peak's energy in HSE06, which misses our bar of 0.8 eV, and 9 to 11% less in DD-PBE0 and HISS. With no bar set, 53 neutral vacancies' filled levels in amorphous InGaZnO₄ were compared with the mean optical depths of states in two sorts of transistor, which were put down to vacancies only by comparison with DFT. On average HSE06's were 17 and 31% too shallow, DD-PBE0's 36 and 13% too deep, and HISS's within 15%. HSE06's gap of amorphous InGaZnO₄ is 21% under measured ones, and DD-PBE0's and HISS's are 8 to 9% over."], "members": [{"member": "In:Ga:Zn = 1:0:0, cooled at 30 K/ps", "note": "Over 20 of 28 sites, with a standard error of about 0.07. It leaves out the 7 at which r²SCAN traps nothing, which probably lowers it. At 1 of the film's sites the form at charge 0 lies over 1 eV above another trap that its search found, and such sites raise the mean. At 14 of those 20 sites it rests on a form that is shallow in r²SCAN, with a filled level over the conduction edge or within 0.3 eV of it, and half or more of such forms ionised in a larger cell.", "r²SCAN": 0.56, "HSE06": 0.45, "DD-PBE0": 0.18, "HISS": 0.18}, {"member": "In:Ga:Zn = 5:0:1, cooled at 30 K/ps", "note": "Over 17 of 28 sites, with a standard error of about 0.11. It leaves out the 7 at which r²SCAN traps nothing, which probably lowers it. At 1 of the film's sites the form at charge 0 lies over 1 eV above another trap that its search found, and such sites raise the mean. At 9 of those 17 sites it rests on a form that is shallow in r²SCAN, with a filled level over the conduction edge or within 0.3 eV of it, and half or more of such forms ionised in a larger cell.", "r²SCAN": 0.48, "HSE06": 0.35, "DD-PBE0": 0.07, "HISS": 0.07, "HSE06, relaxed": 0.31}, {"member": "In:Ga:Zn = 2:0:1, cooled at 30 K/ps", "note": "Over 19 of 32 sites, with a standard error of about 0.09. It leaves out the 9 at which r²SCAN traps nothing, which probably lowers it. At 1 of the film's sites the form at charge 0 lies over 1 eV above another trap that its search found, and such sites raise the mean. At 7 of those 19 sites it rests on a form that is shallow in r²SCAN, with a filled level over the conduction edge or within 0.3 eV of it, and half or more of such forms ionised in a larger cell.", "r²SCAN": 0.53, "HSE06": 0.35, "DD-PBE0": 0.07, "HISS": 0.05, "HSE06, relaxed": 0.31}, {"member": "In:Ga:Zn = 1:0:1, cooled at 10 K/ps", "note": "Over 23 of 28 sites, with a standard error of about 0.06. It leaves out the 3 at which r²SCAN traps nothing, and so is probably too deep for the film as a whole. At 5 of those 23 sites it rests on a form that is shallow in r²SCAN, with a filled level over the conduction edge or within 0.3 eV of it, and half or more of such forms ionised in a larger cell.", "r²SCAN": 0.32, "HSE06": 0.13, "DD-PBE0": -0.16, "HISS": -0.18, "HSE06, relaxed": 0.1}, {"member": "In:Ga:Zn = 1:0:2, cooled at 10 K/ps", "note": "Over 23 of 28 sites, with a standard error of about 0.09. It leaves out the 2 at which r²SCAN traps nothing, and so is probably too deep for the film as a whole. At 8 of those 23 sites it rests on a form that is shallow in r²SCAN, with a filled level over the conduction edge or within 0.3 eV of it, and half or more of such forms ionised in a larger cell.", "r²SCAN": 0.31, "HSE06": 0.1, "DD-PBE0": -0.2, "HISS": -0.21, "HSE06, relaxed": 0.07}, {"member": "In:Ga:Zn = 1:0:3, cooled at 30 K/ps", "note": "Over 25 of 28 sites, with a standard error of about 0.04. It leaves out the 1 at which r²SCAN traps nothing, and so is probably too deep for the film as a whole. At 15 of those 25 sites it rests on a form that is shallow in r²SCAN, with a filled level over the conduction edge or within 0.3 eV of it, and half or more of such forms ionised in a larger cell.", "r²SCAN": 0.35, "HSE06": 0.15, "DD-PBE0": -0.16, "HISS": -0.13, "HSE06, relaxed": 0.12}, {"member": "In:Ga:Zn = 1:0:5, cooled at 30 K/ps", "note": "Over 21 of 24 sites, with a standard error of about 0.07. At 8 of those 21 sites it rests on a form that is shallow in r²SCAN, with a filled level over the conduction edge or within 0.3 eV of it, and half or more of such forms ionised in a larger cell.", "r²SCAN": 0.39, "HSE06": 0.18, "DD-PBE0": -0.13, "HISS": -0.09, "HSE06, relaxed": 0.16}], "agreement": {"margin": 0.15, "all methods": {"on_each_member's_sign": {"agree": 1, "disagree": 3, "too_close_to_tell": 3}, "on_each_pair's_order": {"agree": 9, "disagree": 0, "too_close_to_tell": 12}}, "HSE06 against r²SCAN": {"on_each_member's_sign": {"agree": 4, "disagree": 0, "too_close_to_tell": 3}, "on_each_pair's_order": {"agree": 9, "disagree": 0, "too_close_to_tell": 12}, "mean_difference": -0.176, "mean_absolute_difference_as_percent_of_the_mean_size": 41.8, "mean_absolute_difference_in_changes_between_members_as_percent_of_their_mean_size": null}, "DD-PBE0 against r²SCAN": {"on_each_member's_sign": {"agree": 1, "disagree": 3, "too_close_to_tell": 3}, "on_each_pair's_order": {"agree": 9, "disagree": 0, "too_close_to_tell": 12}, "mean_difference": -0.467, "mean_absolute_difference_as_percent_of_the_mean_size": 111.2, "mean_absolute_difference_in_changes_between_members_as_percent_of_their_mean_size": null}, "HISS against r²SCAN": {"on_each_member's_sign": {"agree": 1, "disagree": 2, "too_close_to_tell": 4}, "on_each_pair's_order": {"agree": 9, "disagree": 0, "too_close_to_tell": 12}, "mean_difference": -0.464, "mean_absolute_difference_as_percent_of_the_mean_size": 110.5, "mean_absolute_difference_in_changes_between_members_as_percent_of_their_mean_size": null}, "HSE06, relaxed against r²SCAN": {"on_each_member's_sign": {"agree": 3, "disagree": 0, "too_close_to_tell": 3}, "on_each_pair's_order": {"agree": 5, "disagree": 0, "too_close_to_tell": 10}, "mean_difference": -0.218, "mean_absolute_difference_as_percent_of_the_mean_size": 55.0, "mean_absolute_difference_in_changes_between_members_as_percent_of_their_mean_size": null}}}, {"quantity": "the mean over sites of the formation energy at charge +2, in eV", "methods_and_checks": ["Plane-wave PAW DFT, in periodic amorphous cells of about 72 metal atoms that a learned potential quenched and r²SCAN relaxed. r²SCAN found the structures, and the hybrids are single points there. DD-PBE0 has 1/ε∞ of exact exchange, and HISS is a double range-separated hybrid. \"HSE06, relaxed\" is no single point, but has each structure converged again in HSE06. At each charge DFT relaxed starting structures about the site, and for a full shell that stayed there a learned potential proposed more. The lowest form at the site was taken, which needn't be the lowest in the cell. Where hops were searched, it then settled, step by step, into any lower minimum that it reaches with its electrons kept, either over less than 0.2 eV or, if that minimum is no hop away, by a way no higher than its lowest hop. Values are for the settled form unless they say otherwise. A vacancy lies at that O site of the perfect film which is left over when all O are matched to those by the least movement, so it can move while trapped electrons stay on some of the same metals. An ionised one often settles at another site, and its main level then includes that move. Annealing, which wasn't done, would let an ionised one find lower sites and the glass close up further about it, and so raise its levels. A formation energy has the Fermi level at the conduction edge, counts O from ½O₂ and H from ½H₂ at rest, and has Kumagai and Oba's correction for a charge's images. A level (q/q′) is the Fermi level at which those charges tie. Levels are counted from the same method's conduction edge in the perfect cell, with its atoms at rest, so a negative one is in the gap and a positive one in the band. A site that has no such form, as one that traps nothing, has no value. Two sites of a cell that give the same values, as where they lead to one form, count once. The methods share their sites, so they can agree on a difference that is only the sites' scatter, and the margin is only about one standard error of a difference. From each method's conduction edge, 29 levels lay on average 0.57 eV higher in r²SCAN than in the RPA with G₀W₀'s edge, and 0.40 higher in HSE06 (19 and 14% of G₀W₀'s gap). DD-PBE0's and HISS's differed from the RPA's by 2 and 5% of it (root mean squares), though their gaps are 17% wider. In a larger sample r²SCAN's offset from the RPA was about 60% greater in Ga₂O₃ than in In-rich films, and HSE06's 35% (from seven and eight levels), so both probably understate a fall in levels with Ga. Shallow forms may ionise in a larger cell, and are commonest in films with little Ga. We found no measured thermodynamic level or formation energy of this defect in an amorphous film, so those and their trends with composition are unchecked. In crystalline ZnO, each method makes the vacancy deep, with no stable +1 charge, as is observed. Its filled level's depth there was 32% (1.0 eV) less than its absorption peak's energy in HSE06, which misses our bar of 0.8 eV, and 9 to 11% less in DD-PBE0 and HISS. With no bar set, 53 neutral vacancies' filled levels in amorphous InGaZnO₄ were compared with the mean optical depths of states in two sorts of transistor, which were put down to vacancies only by comparison with DFT. On average HSE06's were 17 and 31% too shallow, DD-PBE0's 36 and 13% too deep, and HISS's within 15%. HSE06's gap of amorphous InGaZnO₄ is 21% under measured ones, and DD-PBE0's and HISS's are 8 to 9% over."], "members": [{"member": "In:Ga:Zn = 1:0:0, cooled at 30 K/ps", "note": "Over 27 of 28 sites, with a standard error of about 0.12.", "r²SCAN": 1.82, "HSE06": 1.85, "DD-PBE0": 2.41, "HISS": 2.89, "HSE06, relaxed": 1.91}, {"member": "In:Ga:Zn = 5:0:1, cooled at 30 K/ps", "note": "Over 27 of 28 sites, with a standard error of about 0.12.", "r²SCAN": 1.79, "HSE06": 1.82, "DD-PBE0": 2.39, "HISS": 2.82, "HSE06, relaxed": 1.89}, {"member": "In:Ga:Zn = 2:0:1, cooled at 30 K/ps", "note": "Over 31 of 32 sites, with a standard error of about 0.08.", "r²SCAN": 1.8, "HSE06": 1.9, "DD-PBE0": 2.49, "HISS": 2.9, "HSE06, relaxed": 1.98}, {"member": "In:Ga:Zn = 1:0:1, cooled at 10 K/ps", "note": "Over 27 of 28 sites, with a standard error of about 0.13.", "r²SCAN": 2.35, "HSE06": 2.47, "DD-PBE0": 3.07, "HISS": 3.52, "HSE06, relaxed": 2.53}, {"member": "In:Ga:Zn = 1:0:2, cooled at 10 K/ps", "note": "Over 27 of 28 sites, with a standard error of about 0.12.", "r²SCAN": 2.36, "HSE06": 2.56, "DD-PBE0": 3.17, "HISS": 3.61, "HSE06, relaxed": 2.61}, {"member": "In:Ga:Zn = 1:0:3, cooled at 30 K/ps", "note": "Over 28 of 28 sites, with a standard error of about 0.13.", "r²SCAN": 2.51, "HSE06": 2.73, "DD-PBE0": 3.37, "HISS": 3.77, "HSE06, relaxed": 2.77}, {"member": "In:Ga:Zn = 1:0:5, cooled at 30 K/ps", "note": "Over 23 of 24 sites, with a standard error of about 0.13.", "r²SCAN": 2.47, "HSE06": 2.68, "DD-PBE0": 3.32, "HISS": 3.66, "HSE06, relaxed": 2.71}], "agreement": {"margin": 0.19, "all methods": {"on_each_member's_sign": {"agree": 7, "disagree": 0}, "on_each_pair's_order": {"agree": 12, "disagree": 0, "too_close_to_tell": 9}}, "HSE06 against r²SCAN": {"on_each_member's_sign": {"agree": 7, "disagree": 0}, "on_each_pair's_order": {"agree": 12, "disagree": 0, "too_close_to_tell": 9}, "mean_difference": 0.13, "mean_absolute_difference_as_percent_of_the_mean_size": 6.0, "mean_absolute_difference_in_changes_between_members_as_percent_of_their_mean_size": 25.5}, "DD-PBE0 against r²SCAN": {"on_each_member's_sign": {"agree": 7, "disagree": 0}, "on_each_pair's_order": {"agree": 12, "disagree": 0, "too_close_to_tell": 9}, "mean_difference": 0.731, "mean_absolute_difference_as_percent_of_the_mean_size": 33.9, "mean_absolute_difference_in_changes_between_members_as_percent_of_their_mean_size": 35.4}, "HISS against r²SCAN": {"on_each_member's_sign": {"agree": 7, "disagree": 0}, "on_each_pair's_order": {"agree": 12, "disagree": 0, "too_close_to_tell": 9}, "mean_difference": 1.15, "mean_absolute_difference_as_percent_of_the_mean_size": 53.4, "mean_absolute_difference_in_changes_between_members_as_percent_of_their_mean_size": 28.2}, "HSE06, relaxed against r²SCAN": {"on_each_member's_sign": {"agree": 7, "disagree": 0}, "on_each_pair's_order": {"agree": 12, "disagree": 0, "too_close_to_tell": 9}, "mean_difference": 0.186, "mean_absolute_difference_as_percent_of_the_mean_size": 8.6, "mean_absolute_difference_in_changes_between_members_as_percent_of_their_mean_size": 21.5}}}, {"quantity": "the mean over sites of the formation energy at charge 0, in eV", "methods_and_checks": ["Plane-wave PAW DFT, in periodic amorphous cells of about 72 metal atoms that a learned potential quenched and r²SCAN relaxed. r²SCAN found the structures, and the hybrids are single points there. DD-PBE0 has 1/ε∞ of exact exchange, and HISS is a double range-separated hybrid. \"HSE06, relaxed\" is no single point, but has each structure converged again in HSE06. At each charge DFT relaxed starting structures about the site, and for a full shell that stayed there a learned potential proposed more. The lowest form at the site was taken, which needn't be the lowest in the cell. Where hops were searched, it then settled, step by step, into any lower minimum that it reaches with its electrons kept, either over less than 0.2 eV or, if that minimum is no hop away, by a way no higher than its lowest hop. Values are for the settled form unless they say otherwise. A vacancy lies at that O site of the perfect film which is left over when all O are matched to those by the least movement, so it can move while trapped electrons stay on some of the same metals. An ionised one often settles at another site, and its main level then includes that move. Annealing, which wasn't done, would let an ionised one find lower sites and the glass close up further about it, and so raise its levels. A formation energy has the Fermi level at the conduction edge, counts O from ½O₂ and H from ½H₂ at rest, and has Kumagai and Oba's correction for a charge's images. A level (q/q′) is the Fermi level at which those charges tie. Levels are counted from the same method's conduction edge in the perfect cell, with its atoms at rest, so a negative one is in the gap and a positive one in the band. A site that has no such form, as one that traps nothing, has no value. Two sites of a cell that give the same values, as where they lead to one form, count once. The methods share their sites, so they can agree on a difference that is only the sites' scatter, and the margin is only about one standard error of a difference. From each method's conduction edge, 29 levels lay on average 0.57 eV higher in r²SCAN than in the RPA with G₀W₀'s edge, and 0.40 higher in HSE06 (19 and 14% of G₀W₀'s gap). DD-PBE0's and HISS's differed from the RPA's by 2 and 5% of it (root mean squares), though their gaps are 17% wider. In a larger sample r²SCAN's offset from the RPA was about 60% greater in Ga₂O₃ than in In-rich films, and HSE06's 35% (from seven and eight levels), so both probably understate a fall in levels with Ga. Shallow forms may ionise in a larger cell, and are commonest in films with little Ga. We found no measured thermodynamic level or formation energy of this defect in an amorphous film, so those and their trends with composition are unchecked. In crystalline ZnO, each method makes the vacancy deep, with no stable +1 charge, as is observed. Its filled level's depth there was 32% (1.0 eV) less than its absorption peak's energy in HSE06, which misses our bar of 0.8 eV, and 9 to 11% less in DD-PBE0 and HISS. With no bar set, 53 neutral vacancies' filled levels in amorphous InGaZnO₄ were compared with the mean optical depths of states in two sorts of transistor, which were put down to vacancies only by comparison with DFT. On average HSE06's were 17 and 31% too shallow, DD-PBE0's 36 and 13% too deep, and HISS's within 15%. HSE06's gap of amorphous InGaZnO₄ is 21% under measured ones, and DD-PBE0's and HISS's are 8 to 9% over."], "members": [{"member": "In:Ga:Zn = 1:0:0, cooled at 30 K/ps", "note": "Over 21 of 28 sites, with a standard error of about 0.08. At 1 of the film's sites the form at charge 0 lies over 1 eV above another trap that its search found, and such sites raise the mean. At 15 of those 21 sites it rests on a form that is shallow in r²SCAN, with a filled level over the conduction edge or within 0.3 eV of it, and half or more of such forms ionised in a larger cell.", "r²SCAN": 3.42, "HSE06": 3.22, "DD-PBE0": 3.24, "HISS": 3.73}, {"member": "In:Ga:Zn = 5:0:1, cooled at 30 K/ps", "note": "Over 19 of 28 sites, with a standard error of about 0.13. At 1 of the film's sites the form at charge 0 lies over 1 eV above another trap that its search found, and such sites raise the mean. At 11 of those 19 sites it rests on a form that is shallow in r²SCAN, with a filled level over the conduction edge or within 0.3 eV of it, and half or more of such forms ionised in a larger cell.", "r²SCAN": 3.35, "HSE06": 3.16, "DD-PBE0": 3.17, "HISS": 3.67, "HSE06, relaxed": 3.15}, {"member": "In:Ga:Zn = 2:0:1, cooled at 30 K/ps", "note": "Over 21 of 32 sites, with a standard error of about 0.09. At 1 of the film's sites the form at charge 0 lies over 1 eV above another trap that its search found, and such sites raise the mean. At 8 of those 21 sites it rests on a form that is shallow in r²SCAN, with a filled level over the conduction edge or within 0.3 eV of it, and half or more of such forms ionised in a larger cell.", "HSE06": 3.09, "DD-PBE0": 3.1, "HISS": 3.54, "HSE06, relaxed": 3.08}, {"member": "In:Ga:Zn = 1:0:1, cooled at 10 K/ps", "note": "Over 24 of 28 sites, with a standard error of about 0.08. At 6 of those 24 sites it rests on a form that is shallow in r²SCAN, with a filled level over the conduction edge or within 0.3 eV of it, and half or more of such forms ionised in a larger cell.", "r²SCAN": 3.36, "HSE06": 3.14, "DD-PBE0": 3.15, "HISS": 3.61, "HSE06, relaxed": 3.13}, {"member": "In:Ga:Zn = 1:0:2, cooled at 10 K/ps", "note": "Over 24 of 28 sites, with a standard error of about 0.07. At 8 of those 24 sites it rests on a form that is shallow in r²SCAN, with a filled level over the conduction edge or within 0.3 eV of it, and half or more of such forms ionised in a larger cell.", "r²SCAN": 3.37, "HSE06": 3.15, "DD-PBE0": 3.17, "HISS": 3.58, "HSE06, relaxed": 3.14}, {"member": "In:Ga:Zn = 1:0:3, cooled at 30 K/ps", "note": "Over 26 of 28 sites, with a standard error of about 0.07. At 15 of those 26 sites it rests on a form that is shallow in r²SCAN, with a filled level over the conduction edge or within 0.3 eV of it, and half or more of such forms ionised in a larger cell.", "r²SCAN": 3.58, "HSE06": 3.41, "DD-PBE0": 3.43, "HISS": 3.9, "HSE06, relaxed": 3.4}, {"member": "In:Ga:Zn = 1:0:5, cooled at 30 K/ps", "note": "Over 24 of 24 sites, with a standard error of about 0.05. At 10 of those 24 sites it rests on a form that is shallow in r²SCAN, with a filled level over the conduction edge or within 0.3 eV of it, and half or more of such forms ionised in a larger cell.", "r²SCAN": 3.71, "HSE06": 3.5, "DD-PBE0": 3.53, "HISS": 3.95, "HSE06, relaxed": 3.49}]}, {"quantity": "the mean over sites of the trapped electrons' Kohn–Sham level, where it's the highest filled one, at charge 0, from the conduction edge, in eV", "methods_and_checks": ["Plane-wave PAW DFT, in periodic amorphous cells of about 72 metal atoms that a learned potential quenched and r²SCAN relaxed. r²SCAN found the structures, and the hybrids are single points there. DD-PBE0 has 1/ε∞ of exact exchange, and HISS is a double range-separated hybrid. \"HSE06, relaxed\" is no single point, but has each structure converged again in HSE06. At each charge DFT relaxed starting structures about the site, and for a full shell that stayed there a learned potential proposed more. The lowest form at the site was taken, which needn't be the lowest in the cell. Where hops were searched, it then settled, step by step, into any lower minimum that it reaches with its electrons kept, either over less than 0.2 eV or, if that minimum is no hop away, by a way no higher than its lowest hop. Values are for the settled form unless they say otherwise. A vacancy lies at that O site of the perfect film which is left over when all O are matched to those by the least movement, so it can move while trapped electrons stay on some of the same metals. An ionised one often settles at another site, and its main level then includes that move. Annealing, which wasn't done, would let an ionised one find lower sites and the glass close up further about it, and so raise its levels. A formation energy has the Fermi level at the conduction edge, counts O from ½O₂ and H from ½H₂ at rest, and has Kumagai and Oba's correction for a charge's images. A level (q/q′) is the Fermi level at which those charges tie. Levels are counted from the same method's conduction edge in the perfect cell, with its atoms at rest, so a negative one is in the gap and a positive one in the band. A site that has no such form, as one that traps nothing, has no value. Two sites of a cell that give the same values, as where they lead to one form, count once. The methods share their sites, so they can agree on a difference that is only the sites' scatter, and the margin is only about one standard error of a difference. From each method's conduction edge, 29 levels lay on average 0.57 eV higher in r²SCAN than in the RPA with G₀W₀'s edge, and 0.40 higher in HSE06 (19 and 14% of G₀W₀'s gap). DD-PBE0's and HISS's differed from the RPA's by 2 and 5% of it (root mean squares), though their gaps are 17% wider. In a larger sample r²SCAN's offset from the RPA was about 60% greater in Ga₂O₃ than in In-rich films, and HSE06's 35% (from seven and eight levels), so both probably understate a fall in levels with Ga. Shallow forms may ionise in a larger cell, and are commonest in films with little Ga. We found no measured thermodynamic level or formation energy of this defect in an amorphous film, so those and their trends with composition are unchecked. In crystalline ZnO, each method makes the vacancy deep, with no stable +1 charge, as is observed. Its filled level's depth there was 32% (1.0 eV) less than its absorption peak's energy in HSE06, which misses our bar of 0.8 eV, and 9 to 11% less in DD-PBE0 and HISS. With no bar set, 53 neutral vacancies' filled levels in amorphous InGaZnO₄ were compared with the mean optical depths of states in two sorts of transistor, which were put down to vacancies only by comparison with DFT. On average HSE06's were 17 and 31% too shallow, DD-PBE0's 36 and 13% too deep, and HISS's within 15%. HSE06's gap of amorphous InGaZnO₄ is 21% under measured ones, and DD-PBE0's and HISS's are 8 to 9% over."], "members": [{"member": "In:Ga:Zn = 1:0:0, cooled at 30 K/ps", "note": "Over 21 of 28 sites, with a standard error of about 0.07. It leaves out any site whose level is buried in the valence band in one of these methods, and so may be too shallow. At 15 of those 21 sites it rests on a form that is shallow in r²SCAN, with a filled level over the conduction edge or within 0.3 eV of it, and half or more of such forms ionised in a larger cell.", "r²SCAN": -0.23, "HSE06": -0.65, "DD-PBE0": -1.23, "HISS": -1.06}, {"member": "In:Ga:Zn = 5:0:1, cooled at 30 K/ps", "note": "Over 18 of 28 sites, with a standard error of about 0.08. It leaves out any site whose level is buried in the valence band in one of these methods, and so may be too shallow. At 11 of those 18 sites it rests on a form that is shallow in r²SCAN, with a filled level over the conduction edge or within 0.3 eV of it, and half or more of such forms ionised in a larger cell.", "r²SCAN": -0.25, "HSE06": -0.69, "DD-PBE0": -1.28, "HISS": -1.11, "HSE06, relaxed": -0.86}, {"member": "In:Ga:Zn = 2:0:1, cooled at 30 K/ps", "note": "Over 21 of 32 sites, with a standard error of about 0.07. It leaves out any site whose level is buried in the valence band in one of these methods, and so may be too shallow. At 8 of those 21 sites it rests on a form that is shallow in r²SCAN, with a filled level over the conduction edge or within 0.3 eV of it, and half or more of such forms ionised in a larger cell.", "r²SCAN": -0.32, "HSE06": -0.8, "DD-PBE0": -1.41, "HISS": -1.24, "HSE06, relaxed": -0.93}, {"member": "In:Ga:Zn = 1:0:1, cooled at 10 K/ps", "note": "Over 23 of 28 sites, with a standard error of about 0.07. It leaves out any site whose level is buried in the valence band in one of these methods, and so may be too shallow. At 6 of those 23 sites it rests on a form that is shallow in r²SCAN, with a filled level over the conduction edge or within 0.3 eV of it, and half or more of such forms ionised in a larger cell.", "r²SCAN": -0.39, "HSE06": -0.92, "DD-PBE0": -1.55, "HISS": -1.38, "HSE06, relaxed": -1.03}, {"member": "In:Ga:Zn = 1:0:2, cooled at 10 K/ps", "note": "Over 23 of 28 sites, with a standard error of about 0.07. It leaves out any site whose level is buried in the valence band in one of these methods, and so may be too shallow. At 8 of those 23 sites it rests on a form that is shallow in r²SCAN, with a filled level over the conduction edge or within 0.3 eV of it, and half or more of such forms ionised in a larger cell.", "r²SCAN": -0.39, "HSE06": -0.97, "DD-PBE0": -1.61, "HISS": -1.47, "HSE06, relaxed": -1.05}, {"member": "In:Ga:Zn = 1:0:3, cooled at 30 K/ps", "note": "Over 26 of 28 sites, with a standard error of about 0.06. It leaves out any site whose level is buried in the valence band in one of these methods, and so may be too shallow. At 15 of those 26 sites it rests on a form that is shallow in r²SCAN, with a filled level over the conduction edge or within 0.3 eV of it, and half or more of such forms ionised in a larger cell.", "r²SCAN": -0.3, "HSE06": -0.84, "DD-PBE0": -1.49, "HISS": -1.28, "HSE06, relaxed": -0.93}, {"member": "In:Ga:Zn = 1:0:5, cooled at 30 K/ps", "note": "Over 23 of 24 sites, with a standard error of about 0.08. It leaves out any site whose level is buried in the valence band in one of these methods, and so may be too shallow. At 10 of those 23 sites it rests on a form that is shallow in r²SCAN, with a filled level over the conduction edge or within 0.3 eV of it, and half or more of such forms ionised in a larger cell.", "r²SCAN": -0.34, "HSE06": -0.91, "DD-PBE0": -1.58, "HISS": -1.37, "HSE06, relaxed": -0.97}], "agreement": {"margin": 0.12, "all methods": {"on_each_member's_sign": {"agree": 7, "disagree": 0}, "on_each_pair's_order": {"agree": 4, "disagree": 0, "too_close_to_tell": 17}}, "HSE06 against r²SCAN": {"on_each_member's_sign": {"agree": 7, "disagree": 0}, "on_each_pair's_order": {"agree": 4, "disagree": 0, "too_close_to_tell": 17}, "mean_difference": -0.509, "mean_absolute_difference_as_percent_of_the_mean_size": 160.4, "mean_absolute_difference_in_changes_between_members_as_percent_of_their_mean_size": null}, "DD-PBE0 against r²SCAN": {"on_each_member's_sign": {"agree": 7, "disagree": 0}, "on_each_pair's_order": {"agree": 4, "disagree": 0, "too_close_to_tell": 17}, "mean_difference": -1.13, "mean_absolute_difference_as_percent_of_the_mean_size": 357.2, "mean_absolute_difference_in_changes_between_members_as_percent_of_their_mean_size": null}, "HISS against r²SCAN": {"on_each_member's_sign": {"agree": 7, "disagree": 0}, "on_each_pair's_order": {"agree": 4, "disagree": 0, "too_close_to_tell": 17}, "mean_difference": -0.956, "mean_absolute_difference_as_percent_of_the_mean_size": 301.4, "mean_absolute_difference_in_changes_between_members_as_percent_of_their_mean_size": null}, "HSE06, relaxed against r²SCAN": {"on_each_member's_sign": {"agree": 6, "disagree": 0}, "on_each_pair's_order": {"agree": 2, "disagree": 0, "too_close_to_tell": 13}, "mean_difference": -0.63, "mean_absolute_difference_as_percent_of_the_mean_size": 189.9, "mean_absolute_difference_in_changes_between_members_as_percent_of_their_mean_size": null}}}, {"quantity": "the mean over sites of the barrier of the lowest hop found at charge +2 (the vacancy moves), in eV", "methods_and_checks": ["Plane-wave PAW DFT, in periodic amorphous cells of about 72 metal atoms that a learned potential quenched and r²SCAN relaxed. r²SCAN found the structures, and the hybrids are single points there. DD-PBE0 has 1/ε∞ of exact exchange, and HISS is a double range-separated hybrid. \"HSE06, relaxed\" is no single point, but has each structure converged again in HSE06. At each charge DFT relaxed starting structures about the site, and for a full shell that stayed there a learned potential proposed more. The lowest form at the site was taken, which needn't be the lowest in the cell. Where hops were searched, it then settled, step by step, into any lower minimum that it reaches with its electrons kept, either over less than 0.2 eV or, if that minimum is no hop away, by a way no higher than its lowest hop. Values are for the settled form unless they say otherwise. A vacancy lies at that O site of the perfect film which is left over when all O are matched to those by the least movement, so it can move while trapped electrons stay on some of the same metals. An ionised one often settles at another site, and its main level then includes that move. Annealing, which wasn't done, would let an ionised one find lower sites and the glass close up further about it, and so raise its levels. A hop moves an O or H by over 1.5 Å to another site, or changes what an H is bonded to. It keeps any trapped electrons at every minimum and saddle on its way, and in r²SCAN has a barrier back of at least 0.15 eV. Its barrier is r²SCAN's highest saddle over the start, with no zero-point energy or correction for images. Where it has several, those within 0.1 eV of that one were tested too, and some lower ones, as where its prefactor is large. Its rate adds the waiting time over any of them that lengthens the wait by a quarter or more in some method. An untested one may still be the slowest. A rate is along that one way, and counts no time in any minimum but the start. A hop's end may fall further. A single hop may be undone, so these aren't the activation energies of diffusion. A hop is a site's lowest of its sort in r²SCAN, even where the defect would sooner ionise. A site has no value where none of that sort was converged, and may have none where its search suggests a lower one, so those that have one needn't be typical. Nor has it one in a method in which the hop is shallow, with a filled level at its start or a counted saddle over the conduction edge or within 0.3 eV of it. Two sites of a cell that give the same values, as where they lead to one form, count once. The methods share their sites, so they can agree on a difference that is only the sites' scatter, and the margin is only about one standard error of a difference. Against the RPA at the same structures, 36 barriers of defects with H were on average 12% lower in r²SCAN, and 7 to 8% in HSE06 and DD-PBE0, while HISS's scattered by 12%. For 24 of bare vacancies, the root mean square difference was 5% in HSE06 and DD-PBE0, 10% in r²SCAN and 14% in HISS. Converged again in cells eight times as large, in r²SCAN at the lower cutoff, 61 barriers moved by 0.10 eV (root mean square; 12% of their mean), and most where the defect rearranges the film widely. Nine more had saddles whose filled level lay over r²SCAN's conduction edge or within 0.3 eV of it, and at least four of those ionised. Even with their electrons kept at the defect, the nine fell by 25% on average (17% in HSE06 at those structures), and two by over 75%. We found no measured barrier or rate that is known to be this defect's, so these values are unchecked. Models of films' anneals and transistors' drift that were built on like calculations have missed their tests against measurements."], "members": [{"member": "In:Ga:Zn = 1:0:0, cooled at 30 K/ps", "note": "Over 25 of 28 sites, with a standard error of about 0.06.", "r²SCAN": 0.56, "HSE06": 0.59, "DD-PBE0": 0.59, "HISS": 0.64, "HSE06, relaxed": 0.58}, {"member": "In:Ga:Zn = 5:0:1, cooled at 30 K/ps", "note": "Over 21 of 28 sites, with a standard error of about 0.05.", "r²SCAN": 0.47, "HSE06": 0.49, "DD-PBE0": 0.49, "HISS": 0.52, "HSE06, relaxed": 0.49}, {"member": "In:Ga:Zn = 2:0:1, cooled at 30 K/ps", "note": "Over 28 of 32 sites, with a standard error of about 0.05.", "r²SCAN": 0.56, "HSE06": 0.59, "DD-PBE0": 0.59, "HISS": 0.66, "HSE06, relaxed": 0.6}, {"member": "In:Ga:Zn = 1:0:1, cooled at 10 K/ps", "note": "Over 24 of 28 sites, with a standard error of about 0.06.", "r²SCAN": 0.5, "HSE06": 0.54, "DD-PBE0": 0.54, "HISS": 0.58, "HSE06, relaxed": 0.54}, {"member": "In:Ga:Zn = 1:0:2, cooled at 10 K/ps", "note": "Over 26 of 28 sites, with a standard error of about 0.05.", "r²SCAN": 0.5, "HSE06": 0.51, "DD-PBE0": 0.51, "HISS": 0.53, "HSE06, relaxed": 0.51}, {"member": "In:Ga:Zn = 1:0:3, cooled at 30 K/ps", "note": "Over 26 of 28 sites, with a standard error of about 0.05.", "r²SCAN": 0.52, "HSE06": 0.54, "DD-PBE0": 0.55, "HISS": 0.6, "HSE06, relaxed": 0.55}, {"member": "In:Ga:Zn = 1:0:5, cooled at 30 K/ps", "note": "Over 22 of 24 sites, with a standard error of about 0.06.", "r²SCAN": 0.53, "HSE06": 0.56, "DD-PBE0": 0.56, "HISS": 0.58, "HSE06, relaxed": 0.56}], "agreement": {"margin": 0.09, "all methods": {"on_each_member's_sign": {"agree": 7, "disagree": 0}, "on_each_pair's_order": {"agree": 0, "disagree": 0, "too_close_to_tell": 21}}, "HSE06 against r²SCAN": {"on_each_member's_sign": {"agree": 7, "disagree": 0}, "on_each_pair's_order": {"agree": 0, "disagree": 0, "too_close_to_tell": 21}, "mean_difference": 0.0257, "mean_absolute_difference_as_percent_of_the_mean_size": 4.9, "mean_absolute_difference_in_changes_between_members_as_percent_of_their_mean_size": null}, "DD-PBE0 against r²SCAN": {"on_each_member's_sign": {"agree": 7, "disagree": 0}, "on_each_pair's_order": {"agree": 0, "disagree": 0, "too_close_to_tell": 21}, "mean_difference": 0.0271, "mean_absolute_difference_as_percent_of_the_mean_size": 5.2, "mean_absolute_difference_in_changes_between_members_as_percent_of_their_mean_size": null}, "HISS against r²SCAN": {"on_each_member's_sign": {"agree": 7, "disagree": 0}, "on_each_pair's_order": {"agree": 0, "disagree": 0, "too_close_to_tell": 21}, "mean_difference": 0.0671, "mean_absolute_difference_as_percent_of_the_mean_size": 12.9, "mean_absolute_difference_in_changes_between_members_as_percent_of_their_mean_size": null}, "HSE06, relaxed against r²SCAN": {"on_each_member's_sign": {"agree": 7, "disagree": 0}, "on_each_pair's_order": {"agree": 0, "disagree": 0, "too_close_to_tell": 21}, "mean_difference": 0.0271, "mean_absolute_difference_as_percent_of_the_mean_size": 5.2, "mean_absolute_difference_in_changes_between_members_as_percent_of_their_mean_size": null}}}, {"quantity": "the mean over sites of log10 of the rate per second of the lowest hop found at charge +2 (the vacancy moves), at 400 °C", "methods_and_checks": ["Plane-wave PAW DFT, in periodic amorphous cells of about 72 metal atoms that a learned potential quenched and r²SCAN relaxed. r²SCAN found the structures, and the hybrids are single points there. DD-PBE0 has 1/ε∞ of exact exchange, and HISS is a double range-separated hybrid. \"HSE06, relaxed\" is no single point, but has each structure converged again in HSE06. At each charge DFT relaxed starting structures about the site, and for a full shell that stayed there a learned potential proposed more. The lowest form at the site was taken, which needn't be the lowest in the cell. Where hops were searched, it then settled, step by step, into any lower minimum that it reaches with its electrons kept, either over less than 0.2 eV or, if that minimum is no hop away, by a way no higher than its lowest hop. Values are for the settled form unless they say otherwise. A vacancy lies at that O site of the perfect film which is left over when all O are matched to those by the least movement, so it can move while trapped electrons stay on some of the same metals. An ionised one often settles at another site, and its main level then includes that move. Annealing, which wasn't done, would let an ionised one find lower sites and the glass close up further about it, and so raise its levels. A hop moves an O or H by over 1.5 Å to another site, or changes what an H is bonded to. It keeps any trapped electrons at every minimum and saddle on its way, and in r²SCAN has a barrier back of at least 0.15 eV. Its barrier is r²SCAN's highest saddle over the start, with no zero-point energy or correction for images. Where it has several, those within 0.1 eV of that one were tested too, and some lower ones, as where its prefactor is large. Its rate adds the waiting time over any of them that lengthens the wait by a quarter or more in some method. An untested one may still be the slowest. A rate is along that one way, and counts no time in any minimum but the start. A hop's end may fall further. A single hop may be undone, so these aren't the activation energies of diffusion. A hop is a site's lowest of its sort in r²SCAN, even where the defect would sooner ionise. A site has no value where none of that sort was converged, and may have none where its search suggests a lower one, so those that have one needn't be typical. Nor has it one in a method in which the hop is shallow, with a filled level at its start or a counted saddle over the conduction edge or within 0.3 eV of it. Rates are from harmonic transition-state theory with quantum modes and no thermal expansion, times Skodje and Truhlar's tunnelling factor for a parabolic barrier. A prefactor is one saddle's rate divided by exp(−barrier/kT), so it includes the zero-point energy, which the barrier leaves out. Every method's rate has r²SCAN's prefactor, in which any other mode within 15 cm⁻¹ of zero counts as 15. Two sites of a cell that give the same values, as where they lead to one form, count once. The methods share their sites, so they can agree on a difference that is only the sites' scatter, and the margin is only about one standard error of a difference. Against the RPA at the same structures, 36 barriers of defects with H were on average 12% lower in r²SCAN, and 7 to 8% in HSE06 and DD-PBE0, while HISS's scattered by 12%. For 24 of bare vacancies, the root mean square difference was 5% in HSE06 and DD-PBE0, 10% in r²SCAN and 14% in HISS. Converged again in cells eight times as large, in r²SCAN at the lower cutoff, 61 barriers moved by 0.10 eV (root mean square; 12% of their mean), and most where the defect rearranges the film widely. Nine more had saddles whose filled level lay over r²SCAN's conduction edge or within 0.3 eV of it, and at least four of those ionised. Even with their electrons kept at the defect, the nine fell by 25% on average (17% in HSE06 at those structures), and two by over 75%. We found no measured barrier or rate that is known to be this defect's, so these values are unchecked. Models of films' anneals and transistors' drift that were built on like calculations have missed their tests against measurements."], "members": [{"member": "In:Ga:Zn = 1:0:0, cooled at 30 K/ps", "note": "Over 25 of 28 sites, with a standard error of about 0.44.", "r²SCAN": 8.6, "HSE06": 8.4, "DD-PBE0": 8.4, "HISS": 8.0, "HSE06, relaxed": 8.4}, {"member": "In:Ga:Zn = 5:0:1, cooled at 30 K/ps", "note": "Over 21 of 28 sites, with a standard error of about 0.37. At 1 of the 28 sites the hop is too fast for the theory in some method, and the mean takes its formula's rate all the same, up to kT/h.", "r²SCAN": 9.3, "HSE06": 9.3, "DD-PBE0": 9.2, "HISS": 9.0, "HSE06, relaxed": 9.2}, {"member": "In:Ga:Zn = 2:0:1, cooled at 30 K/ps", "note": "Over 27 of 32 sites, with a standard error of about 0.32.", "r²SCAN": 8.7, "HSE06": 8.3, "DD-PBE0": 8.3, "HISS": 7.7, "HSE06, relaxed": 8.3}, {"member": "In:Ga:Zn = 1:0:1, cooled at 10 K/ps", "note": "Over 22 of 28 sites, with a standard error of about 0.36. At 3 of the 28 sites the hop is too fast for the theory in some method, and the mean takes its formula's rate all the same, up to kT/h.", "r²SCAN": 9.3, "HSE06": 9.0, "DD-PBE0": 9.0, "HISS": 8.7, "HSE06, relaxed": 9.0}, {"member": "In:Ga:Zn = 1:0:2, cooled at 10 K/ps", "note": "Over 26 of 28 sites, with a standard error of about 0.34. At 1 of the 28 sites the hop is too fast for the theory in some method, and the mean takes its formula's rate all the same, up to kT/h.", "r²SCAN": 9.2, "HSE06": 9.2, "DD-PBE0": 9.2, "HISS": 9.0, "HSE06, relaxed": 9.2}, {"member": "In:Ga:Zn = 1:0:3, cooled at 30 K/ps", "note": "Over 24 of 28 sites, with a standard error of about 0.38.", "r²SCAN": 9.1, "HSE06": 9.0, "DD-PBE0": 9.0, "HISS": 8.6, "HSE06, relaxed": 9.0}, {"member": "In:Ga:Zn = 1:0:5, cooled at 30 K/ps", "note": "Over 22 of 24 sites, with a standard error of about 0.42.", "r²SCAN": 8.9, "HSE06": 8.8, "DD-PBE0": 8.8, "HISS": 8.6, "HSE06, relaxed": 8.8}], "agreement": {"margin": 0.63, "all methods": {"on_each_member's_sign": {"agree": 7, "disagree": 0}, "on_each_pair's_order": {"agree": 1, "disagree": 0, "too_close_to_tell": 20}}, "HSE06 against r²SCAN": {"on_each_member's_sign": {"agree": 7, "disagree": 0}, "on_each_pair's_order": {"agree": 1, "disagree": 0, "too_close_to_tell": 20}, "mean_difference": -0.157, "mean_absolute_difference_as_percent_of_the_mean_size": 1.7, "mean_absolute_difference_in_changes_between_members_as_percent_of_their_mean_size": null}, "DD-PBE0 against r²SCAN": {"on_each_member's_sign": {"agree": 7, "disagree": 0}, "on_each_pair's_order": {"agree": 1, "disagree": 0, "too_close_to_tell": 20}, "mean_difference": -0.171, "mean_absolute_difference_as_percent_of_the_mean_size": 1.9, "mean_absolute_difference_in_changes_between_members_as_percent_of_their_mean_size": null}, "HISS against r²SCAN": {"on_each_member's_sign": {"agree": 7, "disagree": 0}, "on_each_pair's_order": {"agree": 2, "disagree": 0, "too_close_to_tell": 19}, "mean_difference": -0.5, "mean_absolute_difference_as_percent_of_the_mean_size": 5.5, "mean_absolute_difference_in_changes_between_members_as_percent_of_their_mean_size": null}, "HSE06, relaxed against r²SCAN": {"on_each_member's_sign": {"agree": 7, "disagree": 0}, "on_each_pair's_order": {"agree": 1, "disagree": 0, "too_close_to_tell": 20}, "mean_difference": -0.171, "mean_absolute_difference_as_percent_of_the_mean_size": 1.9, "mean_absolute_difference_in_changes_between_members_as_percent_of_their_mean_size": null}}}, {"quantity": "the mean over sites of the barrier of the lowest hop found at charge 0 (the vacancy moves), in eV", "methods_and_checks": ["Plane-wave PAW DFT, in periodic amorphous cells of about 72 metal atoms that a learned potential quenched and r²SCAN relaxed. r²SCAN found the structures, and the hybrids are single points there. DD-PBE0 has 1/ε∞ of exact exchange, and HISS is a double range-separated hybrid. \"HSE06, relaxed\" is no single point, but has each structure converged again in HSE06. At each charge DFT relaxed starting structures about the site, and for a full shell that stayed there a learned potential proposed more. The lowest form at the site was taken, which needn't be the lowest in the cell. Where hops were searched, it then settled, step by step, into any lower minimum that it reaches with its electrons kept, either over less than 0.2 eV or, if that minimum is no hop away, by a way no higher than its lowest hop. Values are for the settled form unless they say otherwise. A vacancy lies at that O site of the perfect film which is left over when all O are matched to those by the least movement, so it can move while trapped electrons stay on some of the same metals. An ionised one often settles at another site, and its main level then includes that move. Annealing, which wasn't done, would let an ionised one find lower sites and the glass close up further about it, and so raise its levels. A hop moves an O or H by over 1.5 Å to another site, or changes what an H is bonded to. It keeps any trapped electrons at every minimum and saddle on its way, and in r²SCAN has a barrier back of at least 0.15 eV. Its barrier is r²SCAN's highest saddle over the start, with no zero-point energy or correction for images. Where it has several, those within 0.1 eV of that one were tested too, and some lower ones, as where its prefactor is large. Its rate adds the waiting time over any of them that lengthens the wait by a quarter or more in some method. An untested one may still be the slowest. A rate is along that one way, and counts no time in any minimum but the start. A hop's end may fall further. A single hop may be undone, so these aren't the activation energies of diffusion. A hop is a site's lowest of its sort in r²SCAN, even where the defect would sooner ionise. A site has no value where none of that sort was converged, and may have none where its search suggests a lower one, so those that have one needn't be typical. Nor has it one in a method in which the hop is shallow, with a filled level at its start or a counted saddle over the conduction edge or within 0.3 eV of it. Two sites of a cell that give the same values, as where they lead to one form, count once. The methods share their sites, so they can agree on a difference that is only the sites' scatter, and the margin is only about one standard error of a difference. Against the RPA at the same structures, 36 barriers of defects with H were on average 12% lower in r²SCAN, and 7 to 8% in HSE06 and DD-PBE0, while HISS's scattered by 12%. For 24 of bare vacancies, the root mean square difference was 5% in HSE06 and DD-PBE0, 10% in r²SCAN and 14% in HISS. Converged again in cells eight times as large, in r²SCAN at the lower cutoff, 61 barriers moved by 0.10 eV (root mean square; 12% of their mean), and most where the defect rearranges the film widely. Nine more had saddles whose filled level lay over r²SCAN's conduction edge or within 0.3 eV of it, and at least four of those ionised. Even with their electrons kept at the defect, the nine fell by 25% on average (17% in HSE06 at those structures), and two by over 75%. We found no measured barrier or rate that is known to be this defect's, so these values are unchecked. Models of films' anneals and transistors' drift that were built on like calculations have missed their tests against measurements."], "members": [{"member": "In:Ga:Zn = 1:0:0, cooled at 30 K/ps", "note": "Over 4 of 28 sites, with a standard error of about 0.40. In r²SCAN the defect would probably ionise first at 4 of them, and the hop is shallow at 4 of them, where a larger cell would probably lower its barrier.", "DD-PBE0": 1.73}, {"member": "In:Ga:Zn = 2:0:1, cooled at 30 K/ps", "note": "Over 7 of 32 sites, with a standard error of about 0.24. In r²SCAN the defect would probably ionise first at 6 of them, and the hop is shallow at 6 of them, where a larger cell would probably lower its barrier.", "DD-PBE0": 1.44, "HISS": 1.66}, {"member": "In:Ga:Zn = 1:0:1, cooled at 10 K/ps", "note": "Over 8 of 28 sites, with a standard error of about 0.14. In r²SCAN the defect would probably ionise first at 8 of them, and the hop is shallow at 7 of them, where a larger cell would probably lower its barrier.", "DD-PBE0": 1.89, "HISS": 2.07}, {"member": "In:Ga:Zn = 1:0:2, cooled at 10 K/ps", "note": "Over 11 of 28 sites, with a standard error of about 0.19. In r²SCAN the defect would probably ionise first at 10 of them, and the hop is shallow at 9 of them, where a larger cell would probably lower its barrier.", "DD-PBE0": 1.87, "HISS": 2.13}, {"member": "In:Ga:Zn = 1:0:3, cooled at 30 K/ps", "note": "Over 14 of 28 sites, with a standard error of about 0.14. In r²SCAN the defect would probably ionise first at 13 of them, and the hop is shallow at 13 of them, where a larger cell would probably lower its barrier.", "DD-PBE0": 1.45}, {"member": "In:Ga:Zn = 1:0:5, cooled at 30 K/ps", "note": "Over 8 of 24 sites, with a standard error of about 0.19. In r²SCAN the defect would probably ionise first at 7 of them, and the hop is shallow at 7 of them, where a larger cell would probably lower its barrier.", "DD-PBE0": 1.39}], "agreement": {"margin": 0.57, "HISS against DD-PBE0": {"on_each_member's_sign": {"agree": 3, "disagree": 0}, "on_each_pair's_order": {"agree": 0, "disagree": 0, "too_close_to_tell": 3}, "mean_difference": 0.22, "mean_absolute_difference_as_percent_of_the_mean_size": 12.7, "mean_absolute_difference_in_changes_between_members_as_percent_of_their_mean_size": null}}}, {"quantity": "the mean over sites of log10 of the rate per second of the lowest hop found at charge 0 (the vacancy moves), at 400 °C", "methods_and_checks": ["Plane-wave PAW DFT, in periodic amorphous cells of about 72 metal atoms that a learned potential quenched and r²SCAN relaxed. r²SCAN found the structures, and the hybrids are single points there. DD-PBE0 has 1/ε∞ of exact exchange, and HISS is a double range-separated hybrid. \"HSE06, relaxed\" is no single point, but has each structure converged again in HSE06. At each charge DFT relaxed starting structures about the site, and for a full shell that stayed there a learned potential proposed more. The lowest form at the site was taken, which needn't be the lowest in the cell. Where hops were searched, it then settled, step by step, into any lower minimum that it reaches with its electrons kept, either over less than 0.2 eV or, if that minimum is no hop away, by a way no higher than its lowest hop. Values are for the settled form unless they say otherwise. A vacancy lies at that O site of the perfect film which is left over when all O are matched to those by the least movement, so it can move while trapped electrons stay on some of the same metals. An ionised one often settles at another site, and its main level then includes that move. Annealing, which wasn't done, would let an ionised one find lower sites and the glass close up further about it, and so raise its levels. A hop moves an O or H by over 1.5 Å to another site, or changes what an H is bonded to. It keeps any trapped electrons at every minimum and saddle on its way, and in r²SCAN has a barrier back of at least 0.15 eV. Its barrier is r²SCAN's highest saddle over the start, with no zero-point energy or correction for images. Where it has several, those within 0.1 eV of that one were tested too, and some lower ones, as where its prefactor is large. Its rate adds the waiting time over any of them that lengthens the wait by a quarter or more in some method. An untested one may still be the slowest. A rate is along that one way, and counts no time in any minimum but the start. A hop's end may fall further. A single hop may be undone, so these aren't the activation energies of diffusion. A hop is a site's lowest of its sort in r²SCAN, even where the defect would sooner ionise. A site has no value where none of that sort was converged, and may have none where its search suggests a lower one, so those that have one needn't be typical. Nor has it one in a method in which the hop is shallow, with a filled level at its start or a counted saddle over the conduction edge or within 0.3 eV of it. Rates are from harmonic transition-state theory with quantum modes and no thermal expansion, times Skodje and Truhlar's tunnelling factor for a parabolic barrier. A prefactor is one saddle's rate divided by exp(−barrier/kT), so it includes the zero-point energy, which the barrier leaves out. Every method's rate has r²SCAN's prefactor, in which any other mode within 15 cm⁻¹ of zero counts as 15. Two sites of a cell that give the same values, as where they lead to one form, count once. The methods share their sites, so they can agree on a difference that is only the sites' scatter, and the margin is only about one standard error of a difference. Against the RPA at the same structures, 36 barriers of defects with H were on average 12% lower in r²SCAN, and 7 to 8% in HSE06 and DD-PBE0, while HISS's scattered by 12%. For 24 of bare vacancies, the root mean square difference was 5% in HSE06 and DD-PBE0, 10% in r²SCAN and 14% in HISS. Converged again in cells eight times as large, in r²SCAN at the lower cutoff, 61 barriers moved by 0.10 eV (root mean square; 12% of their mean), and most where the defect rearranges the film widely. Nine more had saddles whose filled level lay over r²SCAN's conduction edge or within 0.3 eV of it, and at least four of those ionised. Even with their electrons kept at the defect, the nine fell by 25% on average (17% in HSE06 at those structures), and two by over 75%. We found no measured barrier or rate that is known to be this defect's, so these values are unchecked. Models of films' anneals and transistors' drift that were built on like calculations have missed their tests against measurements."], "members": [{"member": "In:Ga:Zn = 1:0:0, cooled at 30 K/ps", "note": "Over 4 of 28 sites, with a standard error of about 2.70. In r²SCAN the defect would probably ionise first at 4 of them, and the hop is shallow at 4 of them, where a larger cell would probably lower its barrier.", "DD-PBE0": 0.3}, {"member": "In:Ga:Zn = 2:0:1, cooled at 30 K/ps", "note": "Over 7 of 32 sites, with a standard error of about 1.51. In r²SCAN the defect would probably ionise first at 6 of them, and the hop is shallow at 6 of them, where a larger cell would probably lower its barrier.", "DD-PBE0": 3.0, "HISS": 1.3}, {"member": "In:Ga:Zn = 1:0:1, cooled at 10 K/ps", "note": "Over 8 of 28 sites, with a standard error of about 1.06. In r²SCAN the defect would probably ionise first at 8 of them, and the hop is shallow at 7 of them, where a larger cell would probably lower its barrier.", "DD-PBE0": -0.6, "HISS": -2.0}, {"member": "In:Ga:Zn = 1:0:2, cooled at 10 K/ps", "note": "Over 10 of 28 sites, with a standard error of about 1.20. In r²SCAN the defect would probably ionise first at 10 of them, and the hop is shallow at 9 of them, where a larger cell would probably lower its barrier.", "DD-PBE0": -0.6, "HISS": -2.8}, {"member": "In:Ga:Zn = 1:0:3, cooled at 30 K/ps", "note": "Over 14 of 28 sites, with a standard error of about 1.04. In r²SCAN the defect would probably ionise first at 13 of them, and the hop is shallow at 13 of them, where a larger cell would probably lower its barrier.", "DD-PBE0": 2.6}, {"member": "In:Ga:Zn = 1:0:5, cooled at 30 K/ps", "note": "Over 8 of 24 sites, with a standard error of about 1.10. In r²SCAN the defect would probably ionise first at 7 of them, and the hop is shallow at 7 of them, where a larger cell would probably lower its barrier.", "DD-PBE0": 3.0}], "agreement": {"margin": 3.82, "HISS against DD-PBE0": {"on_each_member's_sign": {"agree": 0, "disagree": 0, "too_close_to_tell": 3}, "on_each_pair's_order": {"agree": 0, "disagree": 0, "too_close_to_tell": 3}, "mean_difference": -1.77, "mean_absolute_difference_as_percent_of_the_mean_size": null, "mean_absolute_difference_in_changes_between_members_as_percent_of_their_mean_size": null}}}]}